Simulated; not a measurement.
{"formula": "Ba3ErSb3", "space_group": "C2/c", "property": "relaxed structure and formation energy", "method": {"name": "r²SCAN+rVV10", "program": "our DFT code"}, "notes": ["A learned potential took the relaxation's first steps, and DFT finished it. No distortion of lower symmetry was looked for, except any that an order of spins or orbitals brings, so the crystal may be unstable against one.", "The values with spin–orbit coupling rest on a further run, with no atom moved. All the others leave it out.", "The hull is built from a list of measured and predicted phases of these elements, in the same method. Most of those were relaxed by a learned potential and then loosely by DFT, which in a few left the potential's cell as it was.", "A label such as Ba1 counts that element's sites, in the structure's order.", "Our list of phases has no other structure of this formula, so none was compared.", "Er is calculated as trivalent, with its 4f electrons held in the core, so their moment and levels are left out. Its PAW file is pslibrary's, regenerated with an added f projector that was set by agreement with VASP.", "Holding 4f in the core leaves false steps in formation energy from one lanthanide to the next. The energy above the hull mostly cancels these steps. A frozen 4f shell overstates the lanthanides' contraction. In our r²SCAN tests against measured cells, insulators' volumes were typically 2% too large with Pr or Nd and 1 to 2% too small with Dy to Tm, against 0.5% too large with Y, La or Lu.", "Without spin–orbit coupling, a narrow gap in r²SCAN+rVV10 of a compound of Sb, Te, Hg or Tl can be too wide as well as too narrow.", "Its values with spin–orbit coupling are our DFT code's without it, plus the changes that VASP finds in r²SCAN, since our DFT code can't add it with our PAW files that hold 4f electrons in the core."], "caution": "Some of these results are doubtful; see the notes after them.", "values": {"formation_energy_eV_per_atom": -1.323, "energy_above_hull_meV_per_atom": 0, "band_gap_eV": 0.46, "gap_is_direct": false, "least_direct_gap_eV": 0.69, "density_g_per_cm3": 5.87, "volume_Å3_per_atom": 38.18, "magnetic_order_without_4f_moments": "none", "formation_energy_with_spin_orbit_eV_per_atom": -1.322, "band_gap_with_spin_orbit_eV": 0.41, "least_direct_gap_with_spin_orbit_eV": 0.63, "dimensions_of_bonding": 3, "is_polar": false, "nearest_neighbours_Å": {"Er–Sb": 3.03, "Ba–Sb": 3.33}, "neighbours": {"Ba1": "6 Sb (2 at 3.59, 2 at 3.61 and 2 at 3.63 Å) and 6 Ba (2 at 4.24, 2 at 4.29 and 2 at 4.34 Å)", "Ba2": "6 Sb at 3.33 to 3.94 Å, 2 Er at 3.89 and 4.14 Å and 3 Ba (1 at 4.06, 1 at 4.24 and 1 at 4.34 Å)", "Er": "5 Sb (2 at 3.03, 1 at 3.08 and 2 at 3.18 Å) and 2 Ba at 3.89 Å", "Sb1": "1 Er at 3.08 Å and 6 Ba (2 at 3.33, 2 at 3.50 and 2 at 3.61 Å)", "Sb2": "2 Er at 3.03 and 3.18 Å (95° apart) and 6 Ba at 3.54 to 3.94 Å"}, "lowest_mixture_of_other_formulas": [{"formula": "Ba3Sb2", "space_group": "Pnma", "share_of_atoms": 0.714, "formation_energy_eV_per_atom": -1.299, "structure_is_from": "our own calculations"}, {"formula": "ErSb", "space_group": "Fm-3m", "share_of_atoms": 0.286, "formation_energy_eV_per_atom": -1.348, "structure_is_from": "the Materials Project"}], "energy_above_that_mixture_meV_per_atom": -10}, "structure": {"cell": {"a": 10.581, "b": 13.56, "c": 8.581, "beta": 119.75}, "sites": [["Ba", "4a", 0, 0, 0], ["Ba", "8f", 0.1666, 0.2931, 0.1966], ["Er", "4e", 0, 0.559, 0.25], ["Sb", "4e", 0, 0.7859, 0.25], ["Sb", "8f", 0.2001, 0.4328, 0.5704]], "relaxed_in": "r²SCAN+rVV10", "before_relaxation": {"source": "a guess, made by putting other elements into another crystal's structure, and relaxing or resizing it with learned potentials", "space_group": "C2/c", "cell": {"a": 10.685, "b": 13.652, "c": 8.594, "beta": 119.53}, "sites": [["Ba", "4a", 0, 0, 0], ["Ba", "8f", 0.1694, 0.2928, 0.1979], ["Er", "4e", 0, 0.5583, 0.25], ["Sb", "4e", 0, 0.7857, 0.25], ["Sb", "8f", 0.1989, 0.433, 0.5698]]}}, "notes_on_the_results": {"notes": ["With a gap as narrow as this crystal's, r²SCAN+rVV10 can put the wrong valley lowest, as it does in Ge.", "The formation energy is relative to bcc Ba, hcp Er (taken without spin, though weak 5d moments would lower that metal by about 20 meV per atom in r²SCAN with 4f frozen) and rhombohedral Sb.", "The relaxed crystal is itself among the listed phases, one built by analogy with a form of Eu₃DySb₃.", "No moments survive from a start with parallel spins.", "The band gap is indirect, from Γ to the zone-boundary point k = (0, 1, 0). The least direct gap lies at Γ. Here k is in the reciprocal axes of the conventional cell.", "In VASP's r²SCAN, the gap with spin–orbit coupling is 0.44 eV, against 0.50 eV without it."], "on_the_method": {"known_error": "On compounds with a large volume per atom in our tests, it missed measured formation enthalpies by 0.06 eV per atom and volumes by 1.7% on average. Its competing phases and elements may have used any of our builds. Put on one zero, their energies agreed within 0.13 meV per atom in nine of ten, but about one magnetic run in fifty ended in another state."}}, "run_times": {"relaxation_and_ground_state": ["The learned potential PET-OMat, first guess at the structure, which DFT may not use (14 atoms): 11 s on 4 vCPUs (AMD EPYC).", "Our DFT code, r²SCAN+rVV10 single point, 2 runs (14 atoms): 11 s (3×3×3 k-mesh, spin-polarised) and 18 s (96 k-points) on 16 vCPUs (Intel Xeon).", "Our DFT code, r²SCAN+rVV10 relaxation, 2 runs (14 atoms): 15 s (80 k-points, 2 steps) and 22 s (36 k-points, 6 steps) on 16 vCPUs (Intel Xeon).", "Our DFT code, r²SCAN+rVV10 single point with band energies, 2 runs (14 atoms, 45 k-points): 23 s (bands at 97 k-points) and 29 s (bands at 18 k-points) on 16 vCPUs (Intel Xeon)."]}}